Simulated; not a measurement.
{"formula": "K2TiO2Se", "space_group": "C2/c", "property": "relaxed structure and formation energy", "method": {"name": "r²SCAN", "program": "dft", "known_error": "On oxides and halides in our tests, it missed measured formation enthalpies by 0.07 eV per atom and volumes by 1% on average. Its competing phases and elements may have used any of our builds. Put on one zero, their energies agreed within 0.13 meV per atom in nine of ten, but about one magnetic run in fifty ended in another state."}, "notes": ["A learned potential took the relaxation's first steps, and DFT finished it. No distortion of lower symmetry was looked for, except any that an order of spins or orbitals brings, so the crystal may be unstable against one.", "The hull is built from a list of measured and predicted phases of these elements, in the same method. Most of those were relaxed by a learned potential and then loosely by DFT, which in a few left the potential's cell as it was.", "In our tests the cohesive energies of 22 transition metals missed by 0.4 eV per atom on average, and a compound carries its elements' errors in proportion.", "Our list of phases has no other structure of this formula, so none was compared.", "The gap in r²SCAN is typically 20 to 30% too narrow, by our tests."], "values": {"formation_energy_eV_per_atom": -2.322, "energy_above_hull_meV_per_atom": 20, "cohesive_energy_eV_per_atom": 4.75, "band_gap_eV": 2.47, "gap_is_direct": false, "least_direct_gap_eV": 2.62, "density_g_per_cm3": 3.19, "volume_Å3_per_atom": 20.56, "magnetic_order": "none", "dimensions_of_bonding": 3, "is_polar": false, "nearest_neighbours_Å": {"Ti–O": 1.85, "Ti–Se": 2.45, "K–O": 2.77}, "neighbours": {"K": "3 O (1 at 2.77, 1 at 2.95 and 1 at 3.01 Å), 4 Se at 3.26 to 3.64 Å, 1 Ti at 3.41 Å and 3 K (1 at 3.41, 1 at 3.62 and 1 at 3.68 Å)", "Ti": "4 O (2 at 1.85 and 2 at 1.99 Å) and 1 Se at 2.45 Å [TiO₄Se trigonal bipyramid]", "O": "2 Ti at 1.85 and 1.99 Å (98° apart) and 3 K (1 at 2.77, 1 at 2.95 and 1 at 3.01 Å)", "Se": "1 Ti at 2.45 Å and 8 K at 3.26 to 3.64 Å"}, "shortest_distances_of_other_pairs_Å": {"Ti–Ti": 2.9}, "lowest_mixture_of_other_formulas": [{"formula": "K2Ti6O13", "space_group": "C2/m", "share_of_atoms": 0.538, "formation_energy_eV_per_atom": -3.199, "structure_is_from": "the Materials Project"}, {"formula": "K2Se", "space_group": "Fm-3m", "share_of_atoms": 0.346, "formation_energy_eV_per_atom": -1.299, "structure_is_from": "the Materials Project"}, {"formula": "K4TiSe4", "space_group": "C2/c", "share_of_atoms": 0.115, "formation_energy_eV_per_atom": -1.48, "structure_is_from": "our own calculations"}], "energy_above_that_mixture_meV_per_atom": 20}, "structure": {"cell": {"a": 10.254, "b": 8.786, "c": 5.478, "beta": 90.45}, "sites": [["K", "8f", 0.1793, 0.1556, 0.2609], ["Ti", "4e", 0, 0.5537, 0.25], ["O", "8f", 0.1181, 0.4657, 0.4652], ["Se", "4e", 0, 0.8328, 0.25]], "relaxed_in": "r²SCAN", "before_relaxation": {"source": "a calculated one from the Open Quantum Materials Database", "space_group": "C2/c", "cell": {"a": 10.318, "b": 8.506, "c": 5.525, "beta": 90.19}, "sites": [["K", "8f", 0.1798, 0.1681, 0.2531], ["Ti", "4e", 0, 0.5584, 0.25], ["O", "8f", 0.1233, 0.488, 0.4885], ["Se", "4e", 0, 0.8425, 0.25]]}}, "notes_on_the_results": {"notes": ["Through its 4 O and 1 Se, Ti shares edges with 2 Ti. That count leaves out K.", "The formation energy is relative to bcc K, ω-Ti (lower in r²SCAN than its usual form), O₂ molecules and trigonal Se.", "No moments survive from a start with parallel spins.", "The band gap is indirect, from Γ to a point near k = (0.56, 0, −0.27). The least direct gap lies at a point near k = (0.9, 0, −0.2). Here k is in the reciprocal axes of the conventional cell."]}, "run_times": {"relaxation_and_ground_state": ["The learned potential PET-MAD, first guess at the structure, which DFT may not use (12 atoms): 10 s on 4 vCPUs (AMD EPYC).", "r²SCAN single point, 2 runs (12 atoms): 19 s (36 k-points, spin-polarised) and 28 s (180 k-points) on 4 vCPUs (Intel Xeon).", "r²SCAN relaxation (12 atoms, 36 k-points, 9 steps): 30 s on 4 vCPUs (Intel Xeon).", "r²SCAN single point with band energies (12 atoms, 48 k-points, bands at 92 k-points): 9 s on 16 vCPUs (Intel Xeon).", "r²SCAN single point with band energies, 2 runs (12 atoms, 48 k-points): 11 s (bands at 27 k-points) and 14 s (bands at 30 k-points) on 4 vCPUs (Intel Xeon).", "Together these used 9.9 vCPU-minutes."]}}